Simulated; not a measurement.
{"material": "amorphous SiO₂/largely crystalline HfO₂ with an oxide layer of 75% Dy and 25% Zr", "family": "dipole layers between amorphous silica and largely crystalline hafnia", "design": {"dopant": "Dy", "codopant": "Zr", "share": 25}, "added_cations_1e14_per_cm2": {"Dy": 5.44, "Zr": 1.81}, "method": "Learned potentials made this structure. NEP89 quenched the two films, and PET-MAD relaxed them, and then, with every mass set to 25 u, melted the middle of the stack at 5000 K, held it at 3200 K for 4.5 ps, cooled it to 1400 K in 9 ps and then to 100 K, and relaxed it. r²SCAN in our DFT code at 500 eV (PAW, Γ point, dipole correction) then relaxed it for up to 12 steps, towards 0.12 eV/Å. Atoms tagged 0 stayed where the potentials put them, and those tagged 2 moved as one body. The undoped stacks' and crystalline oxides' values were calculated beforehand in our DFT code, with the same PAW files. A threshold shift is the vacuum step of a blank, which is the same stack with a layer of HfO₂, less this stack's. The learned potential is poor for open 4f shells, so it melted Y in place of Dy, and only the DFT relaxation tells the two apart. There Dy is trivalent, with its 4f electrons held in the core, so their levels are left out of the gap.", "check_against_measurements": "This method missed its check: for six elements, differences between mean shifts were 0.32 V off, where 0.25 was allowed and predicting no change gives 0.44. That supports a large change's direction, and not its size. The other quantities are unchecked. Measured with Dy alone, in other stacks: about −0.25 V from a 1 nm cap, of which an unknown share reached the interface (Van Elshocht et al., Journal of Vacuum Science and Technology B 27, 209, 2009). No measured shift was compared for Zr.", "limits": "There is no silicon channel, gate metal or fixed charge, and the layer was put at the interface by hand. The potentials have no explicit long-range electrostatics. PET-MAD's energies favour large dipoles more than r²SCAN's do, so it probably exaggerates differences between layers. The slab's free faces can set its gap. The melt's height is fixed by an assumed volume for each oxide, which the added thickness mostly repeats.", "note": "This is one small glass. Its step scatters from glass to glass by 0.6 to 1.2 V, depending on the layer, so only the mean of many is a prediction. A state's shares are as our DFT code divides it among the atoms, and another division would give other shares.", "caution": "Some of these results are doubtful; see the notes after them.", "zero_of_the_shifts": "The blank only adds HfO₂ to HfO₂, which should shift nothing, yet its vacuum step lies 0.26 ± 0.05 V from that of the stack with no layer, for an unknown cause. So the zero of these shifts is unsure by about that much, and those from the blank were mostly more negative than the measured ones.", "threshold_shift_of_all_cells_V": {"mean": -0.361, "standard_error": 0.074, "cells": 127, "mean_from_the_stack_with_no_layer": -0.1}, "r2SCAN": {"vacuum_step_hafnia_less_silica_eV": -2.105, "slab_gap_eV": 3.867, "highest_filled_state_shares": {"O": 0.95, "Si": 0.01, "Hf": 0.02, "Dy": 0.01, "Zr": 0.0}, "lowest_empty_state_shares": {"O": 0.42, "Si": 0.0, "Hf": 0.57, "Dy": 0.0, "Zr": 0.01}, "threshold_shift_V": 0.766, "largest_force_left_eV_per_angstrom": 0.068, "dopants": {"Dy": {"effective_coordination_number": 5.03, "oxygen_bond_angstrom": 2.24, "share_of_its_oxygens_on_Si": 0.54, "share_of_its_oxygens_on_Hf": 0.46}, "Zr": {"effective_coordination_number": 5.07, "oxygen_bond_angstrom": 2.079, "share_of_its_oxygens_on_Si": 0.27, "share_of_its_oxygens_on_Hf": 0.55}}, "Si_O_Si_bridges": 41, "oxygens_on_one_Si": 14, "O_O_bonds": 0}, "structure_from_the_learned_potentials": {"cell_angstrom": [10.5, 10.5, 29.0], "elements": "O Si O O O O Si O O O Si O O O Si O O Si O Si O Si O O O Si O Si Si O Si Si O O O O Si O O O O O Si O O O O O Si Si Si Si O O O O O O O O Si O O Si Si Si O O Si O Si O Hf O O O Hf Hf Hf O O O Hf Hf O O O Hf Hf O O Hf O O O O Hf O O Hf Hf Hf O O O O O O Hf O Hf O O O O O Hf O Hf Hf O Hf O Hf O O O O O O Hf O Hf O O O O O Hf Hf O O O O Dy O O Dy O O Dy O O O Zr O O O Zr Dy Dy Dy O O O", "tags": "101011110110010110111010100010111101110000100001001010100100000101101100222222211122122112121111122112221122211121212121212121212211221212111211111111111111111111111", "positions_angstrom": [[6.996, 3.35, 13.63], [9.276, 6.598, 8.776], [1.741, 10.049, 10.668], [2.996, 5.014, 5.059], [6.855, 2.648, 10.985], [7.62, 8.273, 11.649], [7.512, 3.173, 15.182], [1.563, 9.088, 13.298], [1.563, 6.036, 6.79], [8.441, 6.273, 10.104], [1.078, 9.012, 11.707], [9.256, 2.443, 7.344], [2.486, 1.594, 8.784], [9.99, 9.327, 11.848], [8.118, 1.306, 7.233], [8.3, 9.771, 13.661], [4.118, 6.334, 12.052], [5.619, 5.34, 8.33], [3.998, 0.908, 10.887], [2.907, 0.384, 9.83], [0.054, 4.956, 10.68], [3.418, 9.474, 7.314], [5.508, 1.368, 12.921], [8.483, 7.932, 8.258], [8.952, 4.528, 18.483], [4.455, 5.193, 5.762], [5.246, 6.572, 5.4], [1.819, 4.564, 6.127], [6.575, 7.181, 15.607], [4.248, 5.209, 7.42], [4.215, 0.485, 12.458], [0.238, 3.381, 10.211], [8.482, 4.386, 15.501], [1.304, 2.76, 11.219], [0.328, 7.123, 8.723], [6.766, 5.812, 12.028], [8.388, 9.653, 12.06], [1.152, 7.409, 11.378], [0.644, 3.569, 8.631], [4.739, 2.2, 7.477], [10.146, 8.079, 6.349], [4.772, 8.794, 6.738], [8.023, 6.709, 11.579], [6.522, 4.073, 7.811], [7.016, 1.912, 6.199], [3.622, 9.763, 8.916], [6.17, 6.789, 7.858], [8.001, 0.346, 11.065], [5.922, 2.996, 6.72], [5.887, 7.631, 6.485], [7.9, 1.707, 10.168], [8.675, 8.676, 6.833], [2.907, 1.139, 13.176], [8.685, 10.321, 6.881], [9.32, 2.516, 10.182], [0.257, 4.085, 6.024], [2.465, 3.141, 6.648], [9.431, 6.51, 12.473], [2.119, 8.528, 7.167], [7.323, 1.287, 8.648], [10.026, 3.853, 7.477], [3.101, 0.407, 6.58], [5.366, 3.873, 5.46], [5.257, 5.392, 11.517], [0.922, 7.451, 7.229], [6.119, 2.77, 12.426], [4.891, 3.871, 12.158], [9.201, 5.213, 7.878], [0.444, 5.987, 11.858], [5.333, 5.269, 9.9], [3.167, 1.871, 7.328], [7.318, 8.254, 5.995], [9.82, 2.609, 22.411], [8.465, 9.613, 23.871], [3.214, 6.109, 23.881], [8.465, 6.108, 23.873], [9.833, 6.108, 22.404], [7.163, 4.356, 23.51], [9.832, 9.61, 22.402], [0.489, 6.803, 15.537], [8.969, 0.168, 17.827], [8.139, 7.332, 15.226], [1.918, 7.858, 23.511], [7.17, 7.859, 23.502], [1.991, 5.746, 19.784], [8.406, 0.873, 21.921], [6.015, 2.611, 23.939], [5.502, 2.102, 18.181], [8.64, 7.763, 19.729], [3.156, 4.351, 21.93], [9.888, 6.132, 20.345], [1.91, 0.861, 23.518], [3.507, 10.46, 15.491], [4.37, 8.322, 18.613], [7.282, 6.112, 20.047], [6.042, 0.532, 17.035], [5.789, 6.793, 18.875], [0.762, 2.609, 23.941], [5.685, 4.357, 22.126], [7.662, 4.113, 19.866], [3.617, 4.383, 19.529], [4.58, 6.109, 22.409], [0.437, 4.356, 22.128], [6.025, 6.114, 23.931], [2.573, 9.607, 20.227], [9.673, 2.836, 20.288], [3.169, 7.861, 21.927], [5.684, 0.863, 22.126], [4.568, 2.61, 22.418], [1.888, 3.119, 19.3], [2.568, 1.039, 19.834], [4.419, 6.22, 20.333], [6.026, 9.608, 23.932], [10.435, 9.71, 15.62], [5.695, 7.861, 22.115], [1.464, 0.796, 16.852], [7.163, 0.862, 23.51], [3.889, 5.856, 17.873], [4.58, 9.611, 22.41], [0.297, 9.732, 17.659], [3.206, 2.612, 23.899], [2.812, 7.719, 19.735], [8.407, 4.35, 21.922], [0.344, 4.556, 19.468], [0.773, 6.113, 23.935], [9.43, 9.562, 20.328], [3.214, 9.612, 23.883], [3.952, 0.677, 18.424], [0.436, 0.863, 22.127], [3.155, 0.873, 21.932], [4.86, 4.866, 16.36], [3.352, 7.844, 15.833], [1.912, 4.356, 23.517], [8.457, 2.611, 23.89], [3.897, 3.298, 17.552], [0.447, 7.86, 22.118], [4.309, 2.527, 20.222], [8.42, 7.861, 21.917], [9.06, 0.944, 19.653], [2.111, 6.564, 16.632], [7.248, 2.073, 19.336], [0.772, 9.606, 23.934], [5.813, 4.294, 18.901], [6.144, 3.271, 16.208], [7.86, 10.299, 15.875], [6.06, 8.7, 15.863], [9.542, 7.898, 17.954], [9.962, 8.141, 14.174], [0.816, 4.907, 17.476], [6.929, 8.396, 19.0], [9.283, 5.881, 16.694], [8.172, 1.747, 15.369], [0.61, 0.676, 19.229], [1.411, 2.415, 14.727], [1.721, 0.402, 14.819], [6.528, 6.259, 17.006], [1.678, 8.096, 18.045], [3.024, 4.863, 15.556], [4.504, 9.639, 16.948], [3.77, 7.696, 13.642], [2.362, 3.371, 12.952], [1.834, 3.036, 16.758], [4.454, 9.44, 12.726], [1.341, 5.313, 12.974], [5.473, 6.301, 14.79]]}, "structure_after_r2SCAN": {"cell_angstrom": [10.5, 10.5, 29.0], "elements": "O Si O O O O Si O O O Si O O O Si O O Si O Si O Si O O O Si O Si Si O Si Si O O O O Si O O O O O Si O O O O O Si Si Si Si O O O O O O O O Si O O Si Si Si O O Si O Si O Hf O O O Hf Hf Hf O O O Hf Hf O O O Hf Hf O O Hf O O O O Hf O O Hf Hf Hf O O O O O O Hf O Hf O O O O O Hf O Hf Hf O Hf O Hf O O O O O O Hf O Hf O O O O O Hf Hf O O O O Dy O O Dy O O Dy O O O Zr O O O Zr Dy Dy Dy O O O", "tags": "101011110110010110111010100010111101110000100001001010100100000101101100222222211122122112121111122112221122211121212121212121212211221212111211111111111111111111111", "positions_angstrom": [[7.044, 3.476, 13.528], [9.276, 6.598, 8.776], [1.737, 10.122, 10.634], [2.996, 5.014, 5.059], [6.817, 2.735, 10.916], [7.643, 8.368, 11.627], [7.544, 3.37, 15.088], [1.604, 9.194, 13.243], [1.563, 6.036, 6.79], [8.413, 6.309, 10.097], [1.071, 9.105, 11.675], [9.256, 2.443, 7.344], [2.486, 1.594, 8.784], [9.992, 9.453, 11.85], [8.118, 1.306, 7.233], [8.29, 9.928, 13.63], [4.047, 6.371, 12.015], [5.619, 5.34, 8.33], [4.053, 0.943, 10.834], [2.936, 0.406, 9.814], [0.04, 5.035, 10.649], [3.418, 9.474, 7.314], [5.531, 1.469, 12.901], [8.483, 7.932, 8.258], [8.98, 4.817, 18.369], [4.455, 5.193, 5.762], [5.246, 6.572, 5.4], [1.819, 4.564, 6.127], [6.592, 7.414, 15.504], [4.248, 5.209, 7.42], [4.244, 0.585, 12.419], [0.222, 3.447, 10.211], [8.479, 4.617, 15.378], [1.296, 2.851, 11.219], [0.328, 7.123, 8.723], [6.721, 5.936, 12.013], [8.378, 9.765, 12.038], [1.095, 7.502, 11.356], [0.644, 3.569, 8.631], [4.739, 2.2, 7.477], [10.146, 8.079, 6.349], [4.772, 8.794, 6.738], [8.004, 6.794, 11.561], [6.522, 4.073, 7.811], [7.016, 1.912, 6.199], [3.622, 9.763, 8.916], [6.17, 6.789, 7.858], [7.986, 0.445, 11.051], [5.922, 2.996, 6.72], [5.887, 7.631, 6.485], [7.882, 1.786, 10.141], [8.675, 8.676, 6.833], [2.92, 1.257, 13.078], [8.685, 10.321, 6.881], [9.295, 2.602, 10.181], [0.257, 4.085, 6.024], [2.465, 3.141, 6.648], [9.405, 6.59, 12.455], [2.119, 8.528, 7.167], [7.323, 1.287, 8.648], [10.026, 3.853, 7.477], [3.101, 0.407, 6.58], [5.366, 3.873, 5.46], [5.232, 5.474, 11.501], [0.922, 7.451, 7.229], [6.129, 2.863, 12.374], [4.887, 3.953, 12.151], [9.201, 5.213, 7.878], [0.405, 6.069, 11.836], [5.314, 5.298, 9.894], [3.167, 1.871, 7.328], [7.318, 8.254, 5.995], [9.895, 2.906, 22.272], [8.54, 9.91, 23.733], [3.29, 6.405, 23.742], [8.54, 6.405, 23.734], [9.908, 6.404, 22.265], [7.238, 4.653, 23.371], [9.908, 9.907, 22.264], [0.525, 7.008, 15.431], [9.002, 0.397, 17.719], [8.155, 7.538, 15.122], [1.993, 8.155, 23.372], [7.245, 8.156, 23.364], [2.026, 6.022, 19.657], [8.482, 1.17, 21.782], [6.09, 2.908, 23.8], [5.539, 2.356, 18.08], [8.666, 8.049, 19.587], [3.232, 4.648, 21.791], [9.935, 6.424, 20.209], [1.985, 1.158, 23.379], [3.555, 10.707, 15.411], [4.378, 8.594, 18.541], [7.311, 6.402, 19.928], [6.069, 0.775, 16.951], [5.817, 7.072, 18.749], [0.838, 2.906, 23.802], [5.761, 4.653, 21.987], [7.692, 4.402, 19.744], [3.663, 4.657, 19.416], [4.656, 6.406, 22.27], [0.512, 4.653, 21.989], [6.1, 6.411, 23.792], [2.443, 9.884, 20.072], [9.715, 3.136, 20.163], [3.244, 8.158, 21.788], [5.76, 1.16, 21.988], [4.643, 2.907, 22.279], [1.935, 3.392, 19.221], [2.576, 1.317, 19.711], [4.46, 6.499, 20.211], [6.101, 9.904, 23.794], [10.49, 9.921, 15.528], [5.77, 8.157, 21.976], [1.52, 1.02, 16.755], [7.238, 1.158, 23.371], [3.929, 6.109, 17.76], [4.655, 9.907, 22.272], [0.333, 9.981, 17.556], [3.281, 2.909, 23.76], [2.809, 7.997, 19.622], [8.482, 4.647, 21.783], [0.384, 4.829, 19.349], [0.848, 6.409, 23.796], [9.494, 9.84, 20.184], [3.289, 9.909, 23.744], [3.982, 0.932, 18.342], [0.512, 1.16, 21.988], [3.23, 1.169, 21.793], [4.9, 5.098, 16.259], [3.368, 8.066, 15.733], [1.987, 4.653, 23.378], [8.532, 2.908, 23.751], [3.934, 3.543, 17.449], [0.522, 8.156, 21.979], [4.38, 2.808, 20.104], [8.495, 8.158, 21.778], [9.109, 1.231, 19.515], [2.14, 6.788, 16.53], [7.298, 2.363, 19.205], [0.848, 9.903, 23.795], [5.848, 4.573, 18.769], [6.167, 3.486, 16.094], [7.879, 10.51, 15.82], [6.089, 8.924, 15.81], [9.555, 8.147, 17.816], [9.977, 8.341, 14.097], [0.849, 5.132, 17.364], [6.958, 8.68, 18.851], [9.309, 6.105, 16.568], [8.233, 1.964, 15.317], [0.613, 1.024, 19.076], [1.498, 2.615, 14.635], [1.762, 0.599, 14.729], [6.559, 6.488, 16.898], [1.694, 8.328, 17.922], [3.06, 5.088, 15.456], [4.535, 9.895, 16.859], [3.715, 7.815, 13.554], [2.428, 3.548, 12.872], [1.885, 3.269, 16.647], [4.488, 9.544, 12.707], [1.317, 5.416, 12.947], [5.483, 6.541, 14.69]]}, "notes_on_the_results": {"known_limit": "Where our DFT code holds a lanthanide's 4f shell in the core, it uses pslibrary's PAW files with an added f projector. That projector was set by agreement with VASP, so a repeat in VASP isn't wholly independent. "}, "run_times": ["melt and quench of 2 cells with the learned potential PET-MAD, 64 runs (165 atoms): 3,005 to 5,240 s each on 4 vCPUs (AMD EPYC).", "r²SCAN relaxation in our DFT code, 128 runs (165 atoms): 149 to 958 s each on 16 vCPUs (AMD EPYC, Intel Xeon).", "HSE06 single point in our DFT code, 4 runs (165 atoms): 611 to 1,019 s each on 16 vCPUs (AMD EPYC, Intel Xeon)."]}